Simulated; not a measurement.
{"formula": "BaAuZn3", "space_group": "I4mm", "property": "Mössbauer parameters", "of": {"nucleus": "197Au"}, "method": {"name": "r²SCAN", "program": "dft", "known_error": "Those of linear gold(I) were 11 to 38% too small, and those of square-planar gold(III) up to 1.9 mm/s off, most of all where the measured one is near zero."}, "notes": ["Spin–orbit coupling is left out, which can move the gradients at and beside Au. In our tests it moved some heavy elements' by next to nothing, and Bi's in Bi₂Se₃ by over half.", "The line was fitted to shifts from −1.47 to +2.45 mm/s, so one outside that range may be further off."], "values": {"sites": {"Au": {"isomer_shift_mm_per_s": null, "quadrupole_splitting_mm_per_s": -1.1, "Vzz_1e21_V_per_m2": -10.4, "asymmetry": 0, "Vzz_axis": "along c (towards a neighbouring Zn)"}}}, "structure": {"cell": {"a": 4.543, "c": 10.743}, "sites": [["Ba", "2a", 0, 0, 0], ["Au", "2a", 0, 0, 0.3797], ["Zn", "2a", 0, 0, 0.6326], ["Zn", "4b", 0, 0.5, 0.2484]], "relaxed_in": "r²SCAN", "starting_structure": "a calculated one from the Alexandria database"}, "ground_state": {"method": "r²SCAN", "program": "dft", "energy_above_hull_meV_per_atom": 54, "magnetic_order": "none"}, "notes_on_the_results": {"notes": ["The parameters are for atoms at rest. Velocities are for the γ ray of 77.3 keV. The splitting has the sign of eQVzz, for the ground level's tabulated quadrupole moment Q of +547 mb (Stone, IAEA, INDC(NDS)-0833, 2021).", "At Au the isomer shift comes out as +5.26 mm/s.", "By Löwdin's projections in the DFT code, Au's d orbitals hold 9.75 electrons, and dxy + dx²−y² − (dxz + dyz)/2 − dz² is −0.02, with z along the axis of Vzz. These counts move charge from anions to cations, so they compare only between sites with like neighbours, and to about 0.03 electron. A positive imbalance makes Vzz more positive, but uneven p orbitals, which aren't counted, often outweigh it.", "The isomer shift is against a source in Pt, from the density at the nucleus by a straight line that is fitted to the measured shifts of 12 sites. It misses those by nearly a fifth of their range, so the shift isn't given as a value."]}, "run_times": {"this_property": ["r²SCAN single point with electric field gradients (5 atoms, 3,888 k-points): 38 s on 4 vCPUs (Intel Xeon).", "r²SCAN single point with electric field gradients on a coarser k-mesh as a check (5 atoms, 1,600 k-points): 23 s on 4 vCPUs (Intel Xeon).", "r²SCAN single point (5 atoms, 864 k-points): 19 s on 4 vCPUs (AMD EPYC).", "Together these used 5.3 vCPU-minutes."]}}